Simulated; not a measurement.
{"material": "amorphous Al₇₈P₂₂ oxide", "nominal_atomic_percent": {"Al": 28.68, "O": 63.24, "P": 8.09}, "how_its_cells_were_made": "The learned potential PET-MAD-S 1.6 cooled 6 melts of about 99 atoms (starting temperature 3300 to 4200 K) at 73 to 93 K/ps, with its pressure corrected to DFT's, to 45% of their starting temperature, and then to 300 K in a few ps. VASP, in r²SCAN+rVV10 without spin, then relaxed each glass's atoms and volume at 0 K. Springs kept the hot anions from pairing. So fast a quench leaves more disorder than a real glass has, and the composition may really crystallise or unmix.", "cell": "Number 5 of 6. One cell's values scatter about the glass's.", "atoms_in_the_cell": {"Al": 30, "O": 65, "P": 8}, "structure": {"method": "A learned potential's quench, last relaxed in r²SCAN+rVV10 by our DFT code.", "cubic_cell_side_angstrom": 10.744, "positions_angstrom": {"Al": [[5.1, 9.95, 1.79], [1.31, 2.94, 9.29], [9.5, 9.2, 8.92], [10.08, 2.39, 0.25], [4.78, 4.42, 1.83], [0.24, 3.22, 4.26], [7.56, 8.36, 0.32], [8.25, 1.88, 5.33], [2.09, 0.16, 0.5], [8.75, 1.59, 2.45], [9.99, 9.95, 1.46], [4.76, 10.25, 6.87], [0.38, 5.47, 10.45], [7.69, 9.72, 3.86], [4.7, 8.78, 4.22], [0.66, 1.48, 6.35], [9.0, 1.61, 8.3], [3.86, 4.4, 8.13], [2.01, 8.88, 2.6], [8.09, 6.96, 3.31], [6.1, 1.99, 7.98], [3.02, 8.71, 9.01], [1.97, 9.61, 5.58], [5.04, 10.48, 9.98], [2.48, 1.04, 3.65], [1.8, 3.13, 1.65], [4.34, 2.74, 10.49], [7.32, 3.38, 10.57], [6.69, 4.43, 6.91], [1.09, 0.39, 8.63]], "O": [[4.52, 5.39, 3.36], [8.58, 10.56, 2.6], [7.54, 2.43, 9.09], [10.01, 8.44, 2.42], [8.08, 10.7, 5.43], [6.26, 9.4, 6.48], [6.97, 5.69, 3.82], [1.31, 10.61, 6.8], [5.02, 1.16, 6.89], [1.04, 3.89, 2.96], [1.89, 9.89, 9.53], [6.96, 1.54, 3.88], [3.13, 3.33, 9.32], [2.08, 1.38, 2.0], [3.78, 8.92, 2.67], [9.65, 1.7, 6.56], [7.77, 5.52, 7.84], [5.17, 7.25, 4.79], [0.02, 8.11, 8.26], [8.56, 9.03, 7.4], [5.63, 0.97, 1.88], [0.66, 3.71, 0.3], [9.1, 9.31, 10.69], [5.53, 3.24, 2.96], [1.31, 1.83, 4.76], [9.76, 6.2, 3.36], [0.59, 6.17, 6.77], [2.38, 7.73, 7.69], [1.4, 1.41, 10.22], [10.62, 6.43, 1.05], [5.56, 5.05, 5.72], [3.44, 3.39, 1.19], [8.46, 2.75, 1.06], [5.17, 1.42, 9.6], [3.82, 10.51, 0.53], [9.38, 2.41, 3.96], [7.49, 0.45, 7.79], [1.11, 9.69, 1.32], [9.79, 5.86, 9.34], [2.08, 5.9, 10.42], [0.91, 4.49, 8.44], [1.37, 7.27, 2.91], [6.14, 9.51, 0.28], [10.06, 0.12, 8.73], [4.35, 5.87, 0.83], [0.87, 8.27, 5.79], [7.32, 2.87, 6.43], [10.18, 1.05, 1.37], [7.51, 7.5, 1.76], [3.56, 7.85, 10.4], [0.41, 3.94, 5.94], [7.7, 5.06, 10.32], [5.71, 3.61, 0.39], [3.75, 9.47, 5.62], [4.44, 9.64, 8.52], [1.41, 1.99, 7.81], [5.98, 9.67, 3.4], [8.09, 8.21, 4.48], [4.14, 5.88, 9.03], [1.84, 10.12, 3.92], [2.7, 4.69, 6.78], [5.46, 3.73, 7.98], [10.06, 2.63, 9.3], [4.26, 1.27, 3.92], [7.83, 7.42, 9.52]], "P": [[1.19, 4.74, 6.97], [0.93, 7.64, 7.17], [7.61, 10.02, 6.78], [5.55, 5.82, 4.39], [8.27, 5.95, 9.23], [5.57, 1.76, 3.19], [3.55, 6.32, 10.39], [10.65, 7.04, 2.45]]}}, "density": {"method": "The volume that VASP's r²SCAN+rVV10 gave after the learned potential's quench.", "known_error": "It was 4% from the measured density (root mean square) in 45 oxide glasses and dense films.", "g_per_cm3": 2.81}, "thermal_conductivity": {"method": "Calculated by the harmonic theory of Allen and Feldman, in r²SCAN+rVV10 without spin, by our plane-wave PAW DFT code. That relaxed the cell's atoms again at its volume, to 0.003 eV/Å, and found its force constants by perturbation theory, at 500 eV and Γ. They were interpolated to 4×4×4 wavevectors, with the long-ranged forces of the Born charges. A mode's diffusivity sums its couplings to the others by the heat flux, and we gave that sum's delta function a Gaussian's standard deviation of 1.5 meV, which is four spacings of the lower half of the modes. The modes have Bose–Einstein statistics, and the structure is frozen at every temperature. Anharmonicity, the long free paths of sound waves, any electrons' heat and a film's interfaces are left out.", "known_error": "It usually reads low, and it failed its check on films. For about 55 bulk oxide glasses at room temperature, it gave a median 0.8 of the measured value, and 0.65 to 1.1 for eight in ten. About a quarter of those were measured as diffusivities, which we multiplied by our own heat capacities. For 19 oxide and nitride films the median was 0.8 too, but that range was 0.5 to 1.6, and it predicted the changes between one laboratory's films no better than assuming none. In–Zn and In–Ga–Zn oxides read 0.45 to 0.75, and no oxide of Hf or Zr could be checked. Other temperatures are nearly unchecked, and the cold values can be much lower still, as Si₃N₄'s was at 100 K.", "at_300_k_w_per_m_k": 1.11, "along_x_y_and_z_at_300_k_w_per_m_k": [1.16, 1.01, 1.16], "by_temperature_w_per_m_k": {"100 K": 0.476, "150 K": 0.711, "200 K": 0.887, "250 K": 1.02, "300 K": 1.11, "400 K": 1.23, "500 K": 1.31, "600 K": 1.35}}, "dielectric_response": {"method": "Perturbation theory in r²SCAN+rVV10 by our DFT code, on a shifted 2×2×2 mesh, with the ions' part from the harmonic modes at Γ. One soft mode can dominate that part in a cell.", "known_error": "These weren't themselves checked against measurements. In 356 oxide cells both constants were a median 2% above those of a method in VASP, whose static constant erred by about 25% against measured oxides. That one was 1.6 to 1.8 times too high for five of nine films with much La or Zr, and only 0.4 to 0.6 of the four highest measured constants, those of Nb₂O₅, SrTa₂O₆, LaLuO₃ and a bismuth borate.", "electronic_dielectric_constant": 2.53, "static_dielectric_constant": 7.68, "mean_born_charges_e": {"Al": 2.74, "O": -1.7, "P": 3.56}}, "run_times": ["r²SCAN+rVV10 relaxation, perturbation theory with a field and Allen–Feldman sums in our DFT code (103 atoms): 417 s on 16 vCPUs (AMD EPYC)."]}